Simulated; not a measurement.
{"formula": "C20H18F4N2NiO6", "space_group": "P-1", "property": "band gap and magnetic moments under pressure", "method": {"name": "r²SCAN+rVV10, from cells of slightly less and more volume with the shape and atoms relaxed, at 0 K", "program": "dft", "known_error": "In our tests of r²SCAN on nine mostly stiff crystals without moments, the gap's dE/d ln V was on average 1.0 eV from the measured one and its dE/dP 7 meV per GPa, though a soft crystal's error per GPa can be many times that, and those tests say nothing of a magnet's slopes."}, "notes": ["Its molecules, chains or layers are only weakly bound to one another, so the modulus, and any slope per GPa, is rough.", "The remaining notes are on the crystal's structure and ground state.", "Without a U, the gap in r²SCAN+rVV10 of a compound with moments on an open d shell can be several times too narrow.", "r²SCAN+rVV10 can choose the wrong magnetic order, or give one to a crystal that really has none."], "caution": "Some of these results are doubtful; see the notes after them.", "values": {"gap_slope_with_pressure_meV_per_GPa": -53.2, "gap_slope_with_log_volume_eV": 0.67, "least_direct_gap_slope_with_log_volume_eV": 0.54, "log_moment_slope_with_log_volume": null, "hydrostatic_bulk_modulus_GPa": 12.6}, "structure": {"cell": {"a": 7.04, "b": 9.173, "c": 9.312, "alpha": 103.7, "beta": 100.35, "gamma": 115.22}, "sites": [["N", "2i", 0.1207, 0.1978, 0.9066], ["H", "2i", 0.0848, 0.3703, 0.0708], ["H", "2i", 0.1701, 0.0467, 0.7318], ["H", "2i", 0.2577, 0.6127, 0.9802], ["H", "2i", 0.3422, 0.167, 0.2233], ["H", "2i", 0.3481, 0.8718, 0.0381], ["H", "2i", 0.3403, 0.9183, 0.2337], ["H", "2i", 0.3356, 0.273, 0.6198], ["H", "2i", 0.3883, 0.565, 0.7477], ["H", "2i", 0.4146, 0.9584, 0.8088], ["Ni", "1a", 0, 0, 0], ["C", "2i", 0.056, 0.3892, 0.4054], ["C", "2i", 0.0911, 0.6699, 0.5141], ["C", "2i", 0.1201, 0.2723, 0.3062], ["C", "2i", 0.1449, 0.5613, 0.4209], ["C", "2i", 0.1443, 0.3539, 0.9723], ["C", "2i", 0.1909, 0.1734, 0.7827], ["C", "2i", 0.2395, 0.4889, 0.9197], ["C", "2i", 0.2852, 0.3006, 0.7215], ["C", "2i", 0.3121, 0.4625, 0.7919], ["C", "2i", 0.4048, 0.9737, 0.1496], ["O", "2i", 0.0271, 0.8344, 0.8222], ["O", "2i", 0.3083, 0.2919, 0.3586], ["O", "2i", 0.3274, 0.0887, 0.122], ["F", "2i", 0.1771, 0.8338, 0.5202], ["F", "2i", 0.2789, 0.6238, 0.3396]], "relaxed_in": "r²SCAN+rVV10", "starting_structure": "a measured one from the Crystallography Open Database"}, "ground_state": {"method": "r²SCAN+rVV10", "program": "dft", "energy_above_hull_meV_per_atom": 294, "band_gap_eV": 3.09, "magnetic_order": "ferromagnetic", "kind_of_order_is_decided_in_this_method": false}, "notes_on_the_results": {"notes": ["With 2% less and more volume (steps of 0.02 in ln V), and the shape and atoms relaxed, in the same magnetic order, the pressure changes by +0.28 and −0.22 GPa, which is a bulk modulus of 12.6 GPa. Each 1% of volume changes a by 0.44%, b by 0.32% and c by −0.02%, and the angles too.", "The r²SCAN+rVV10 gap changes by −14 meV when squeezed and by +13 meV when stretched, so dE/d ln V is 0.67 eV and dE/dP is −53.2 meV per GPa.", "The least direct gap changes by −11 meV when squeezed and by +10 meV when stretched, so its dE/d ln V is 0.54 eV and its dE/dP is −42.8 meV per GPa.", "The moments are too weak for a slope, at 0.043 μB per atom. From the squeezed cell to the stretched one, the integral of the spin density's size is 0.043, 0.043 and 0.043 μB per atom.", "A slope of under 1 eV in the volume is within the method's error, so even its sign is unsure.", "The remaining notes are on the crystal's structure and ground state.", "The crystal's relaxation moved far from the starting structure.", "Its volume ends 7% smaller and its cell's a ends 11% shorter than in the measured structure from which it began. The calculation leaves out thermal and zero-point expansion.", "The magnetic order is undecided, since the lowest states are too close to rank with confidence. The spins lie 7.0 Å or more apart and hardly couple, so they would be paramagnetic at all but the lowest temperatures."]}, "run_times": {"this_property": ["r²SCAN+rVV10 relaxation in a fixed cell, 11 runs (51 atoms, 80 k-points, spin-polarised): from 46 s (1 step) to 3.2 min (11 steps) on 16 vCPUs (AMD EPYC), summing to 25 min.", "r²SCAN+rVV10 single point with band energies, 3 runs (51 atoms, 80 k-points, spin-polarised): from 43 s (bands at 49 k-points) to 50 s (bands at 53 k-points) on 16 vCPUs (AMD EPYC), summing to 2.3 min.", "Together these used 7.4 vCPU-hours."]}}